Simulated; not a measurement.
{"formula": "SrRuCuGe2", "space_group": "I-4m2", "property": "optical response and colour of a metal", "method": {"name": "r²SCAN", "program": "dft", "known_error": "In our tests on 21 metals, its reflectance near 633 nm missed the measured one by 4 percentage points in the median, but by 19 to 28 in copper, TiN and AuAl₂, and in an earlier test by 38 in VN."}, "notes": ["The spectrum is that of independent particles, without local fields or spin–orbit coupling. The free electrons' damping isn't calculated, but taken as 0.1 eV. The transitions between bands are smeared by 0.1 eV, and their lifetimes, which would smooth peaks and dips, are left out.", "A reflectance is a flat surface's at normal incidence, and the colour is that of its mirror reflection in daylight. They and ε are means over polarisations. The film is free-standing and has that mean ε, and the sunlight is AM1.5G. The sphere is far smaller than the wavelength, and a value for a range is a mean over photon energy.", "r²SCAN puts the filled d bands of Cu too high, so any transitions from them begin too low, in a true metal by some tenths of an eV.", "The lowest plasmon is taken as the first energy at which ε₁ rises through zero with an ε₂ under 2, or under 5 if that zero is sharp. The strongest peak of energy loss can lie far higher. Over 8 eV ε₁ often grazes zero, so the plasmon can be many eV wide, and another zero could have counted. Its energy hasn't been tested against measurement."], "structure": {"cell": {"a": 4.119, "c": 11.206}, "sites": [["Sr", "2a", 0, 0, 0], ["Ru", "2c", 0, 0.5, 0.25], ["Cu", "2d", 0, 0.5, 0.75], ["Ge", "4e", 0, 0, 0.3673]], "relaxed_in": "r²SCAN", "starting_structure": "a calculated one from the Open Quantum Materials Database"}, "values": {"unscreened_plasma_energy_of_free_electrons_eV": 4.02, "least_unscreened_plasma_energy_over_polarisations_eV": 3.25, "polarisation_of_plasmon_and_onset": "across c", "lowest_plasmon_eV": 15.05, "interband_onset_eV": null, "reflectance_percent": {"450 nm": 41, "550 nm": 46, "633 nm": 48, "650 nm": 48}, "permittivity_at_633_nm": {"ε1": -0.17, "ε2": 15}, "interband_ε2": {"0.5 eV": 51, "0.75 eV": 27, "1 eV": 22, "1.25 eV": 16, "1.5 eV": 13, "2 eV": 14, "3 eV": 11, "5 eV": 6.6}, "plasmonic_quality_−ε1/ε2_at_633_nm": 0.01, "colour_CIELAB": {"L*": 73, "a*": 0, "b*": 4, "C*": 4}, "sunlight_absorbed_by_an_opaque_piece_percent": 47, "daylight_through_a_10_nm_film_percent": 35, "width_of_hyperbolic_range_eV": 0.0, "absorption_of_a_small_sphere_in_water_um2_per_um3": {"400 to 700 nm": 19, "700 to 1350 nm": 8.7}, "mean_interband_ε2_from_800_to_2500_nm": 22}, "ground_state": {"method": "r²SCAN", "program": "dft", "energy_above_hull_meV_per_atom": 81, "magnetic_order": "none"}, "notes_on_the_results": {"notes": ["The free electrons' plasma energy is 4.02 eV (4.3 across c and 3.3 along c). The plasmon is given for light polarised across c, where the crystal conducts best. That polarisation's ε₁ first rises through zero at 1.59 eV, but with an ε₂ of 15 that is too damped to count as a plasmon. The lowest zero that is sharp, or has little loss, is the plasmon at 15.05 eV.", "For light polarised across c, the ε₂ of the transitions between bands is already over 1 at 0.3 eV, the lowest energy that is looked at, so no onset is given. A clear window, in which it stays under 1 just above the plasmon, is looked for only where the plasmon lies under 5 eV.", "At 633 nm, by axis, ε is −1.7 + 18i across c and 3.0 + 8.7i along c. Depending on the polarisation, it reflects 54% across c and 35% along c, a contrast of 19 points.", "Between 0.5 and 5 eV, a small sphere of it in water absorbs with its most prominent peak at 1.52 eV, where its cross-section for each volume is 13 μm² per μm³ and ε is −0.27 + 8.5i for the polarisation that absorbs most. By 5 eV that cross-section has risen further, to 56. The sphere's plasmon needs ε₁ near −3.5 and a small ε₂.", "From 4.54 eV to 7.50 eV, ε₁ is negative for one polarisation and positive for another, and that is the widest of several such stretches. But to count as hyperbolic it has to be larger in size than ε₂ in both, and no such range is 0.05 eV wide. Within that stretch it comes nearest at 5.92 eV, where ε is 1.4 + 4.9i across c and −1.6 + 5.7i along c."]}, "run_times": {"this_property": ["r²SCAN single point with independent-particle optics (5 atoms, 800 k-points, 400-point k-mesh for the optics, 77 bands, k·p interpolation between the k-points): 49 s on 4 vCPUs (AMD EPYC)."]}}